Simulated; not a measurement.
{"formula": "GaN", "space_group": "P6_3mc", "property": "point defect", "of": {"defect": "interstitial Au"}, "method": {"name": "HSE06 supercell at one k-point, with the atoms relaxed from where r²SCAN left them after a search in PBEsol, and corrected for its size, with r²SCAN's changes of energy in a larger supercell of 140 atoms", "program": "VASP 6.6.1, with our DFT code for the band gap and the permittivities, and pydefect 0.10.1 for the correction", "known_error": "Twelve levels of V to Ni in five semiconductors, none an oxide or halide, lay 0.2 eV too near the valence band on average and up to 0.75; those tests had no larger supercell, no relaxation in the hybrid and no 4d or 5d guest. This method failed a later check on impurities of many sorts, though it would have passed without the cases in Ge. It missed 11 of 52 measured levels, and we allowed at most a fifth. With each missed one put at a band edge, it was off by 17% of the gap on average, and a guess of mid-gap by 24%. That leaves out 54 more, which it hadn't settled or hadn't been run for. Of the 33 in hosts other than Ge it missed 2, and was off by 9%, against that guess's 24%."}, "notes": ["Charges from +3 to −1 were calculated, in a supercell of 72 atoms whose images lie 9.5 Å apart. There, at one mean-value k-point, away from Γ, VASP relaxed 17 defect structures with PBEsol, and then, with r²SCAN, the best at each charge that the defect held. A relaxation stops, often at its first step in the second functional, once it is predicted to gain under 4 meV more in the first or 8 meV in the second, and that gain is counted. One that runs out of steps may have up to 50 meV left. The size correction (after Kumagai and Oba) uses a static permittivity of 9.6 to 10.6 by axis.", "Each charge's spin was chosen at a k-point that splits degenerate levels, and in PBEsol unless another came close there, so a higher one may be the true one. Only its likeliest places were calculated, so a lower one may have been missed. Only the nearest neighbours are listed, so longer bonds may be left out.", "Spin–orbit coupling is left out, though it is strong in the 5d shell of Au, so any level or spin that involves that shell is less sure.", "The remaining notes are on the crystal's structure and ground state.", "The gap in r²SCAN is typically 20 to 30% too narrow, by our tests."], "caution": "Some of these results are doubtful; see the notes after them.", "values": {"host_band_gap_eV": 3.2, "stable_charges": [1, 0], "further_charges_may_be_stable": true, "transition_levels": [{"charges": "+1/0", "above_valence_band_eV": null, "below_conduction_band_eV": null}]}, "structure": {"cell": {"a": 3.183, "c": 5.183}, "sites": [["Ga", "2b", "1/3", "2/3", 0], ["N", "2b", "1/3", "2/3", 0.3768]], "relaxed_in": "r²SCAN", "starting_structure": "a calculated one from the Materials Project"}, "ground_state": {"method": "r²SCAN", "program": "our DFT code", "energy_above_hull_meV_per_atom": 0, "magnetic_order": "none"}, "notes_on_the_results": {"notes": ["VASP then relaxed the perfect cell and six of the defect's structures in HSE06, on the same lattice. The perfect cell's atoms hardly moved. The valence-band top is the perfect cell's highest level, moved by r²SCAN's step from its k-point to the true top, and the gap of 3.2 eV is HSE06's by our DFT code.", "A charge of +2 isn't counted, since in r²SCAN the last carrier at +2 lies on the host, and is repelled by the defect.", "With r²SCAN, VASP also relaxed the states that are stable or nearly so in a larger supercell, of 140 atoms whose images lie 12.2 Å apart, and corrected them likewise. That changed their energies by −0.27 eV at +2, −0.36 eV at +1 and −0.31 eV at 0. HSE06 wasn't run in that cell, and its energies at those charges are given the same changes.", "As the Fermi level rises through the gap, the defect's charge seems to go from +2 to +1, then 0. (+2/+1) isn't settled, and came out 0.08 eV above the valence-band top and 3.12 eV below the conduction-band bottom. (+1/0) isn't settled: at a charge of 0, the study in r²SCAN, with self-interaction taken out, traps its electron, and the hybrid binds it less than that study does, and by under 0.6 eV if at all, starting from a structure from that study. It isn't known whether the defect can turn negative.", "Counting from the valence-band top, the study from r²SCAN's energies, in the same gap, has (+2/+1) at 0.13 eV; (+1/0) at 2.68 eV. That study's energy at a charge of 0 isn't plain r²SCAN's, whose self-interaction tends to spread a carrier. The trapped electron's energy is taken from its orbital, as calculated in the same structure without that carrier. Not all of that study's levels are settled.", "At a charge of +2, with one unpaired electron and 65% of the atoms' spin on one N, it has 2 N at 1.92 to 2.07 Å and 1 Ga at 2.29 Å, and one N atom has moved 0.8 Å away from it. At a charge of +1, it has 2 N at 1.96 to 2.04 Å and 1 Ga at 2.24 Å, and one Ga atom has moved 0.8 Å away from it.", "The defect's own relaxation in HSE06 gained 0.27 eV at +3, 0.06 eV at +2, 0.02 eV at +1 and 0.02 eV at −1. With self-interaction taken out, the study in r²SCAN traps an electron 0.52 eV from the conduction-band bottom, at a charge of 0. Methods can differ by half an eV or more on such a carrier, even on one structure.", "Where Au has a partly filled d or f shell, its levels are less sure, since its starting structures and spins come from semilocal functionals, and a hybrid too can misplace such a shell. That near the valence-band top, and at so high a charge, (+2/+1) may not lie in the gap at all, given the error of the correction for the cell's size.", "These further numbers aren't settled. A state at a charge of 0 isn't counted, since a carrier is bound less than in r²SCAN with its self-interaction taken out. If it is counted, then by HSE06's own states, at +3, +2, +1, 0 and −1, (+1/0) lies 0.27 eV below the conduction-band bottom.", "No starting structure put a second electron into the first one's distortion, so a state with two may lie lower than any here, which would deepen its level or add one.", "HSE06 often makes so wide a gap too narrow, by a few tenths of an eV or, in the widest, by over 2 eV, so levels may lie further from one edge or both than is given, and one just inside the true gap may be missed.", "The functionals r²SCAN, HSE06 and DD-RSH-CAM agree that this defect can turn positive (a donor level), and that it is stable at a charge of +1 and 0. A level counts here however deep it is, and needn't dope the crystal. Further charges may be stable in each. No level has a value in two of them. These results aren't independent: each hybrid starts from r²SCAN's structures and spins and tries no other charge, and r²SCAN takes HSE06's band edges.", "Across a series of dopants between the atoms in this crystal, r²SCAN, HSE06 and DD-RSH-CAM mostly agree on the trend of the levels that all three give as values. Among 7 dopants, 11 pairs of those levels have the same charges and lie at least 5% of the gap apart in some functional, and all three put 10 of these pairs in the same order. That leaves out any level that one of them doesn't settle, on which they may agree less. On whether a dopant can turn positive, negative, both or neither anywhere in the gap, they agree for 10 of the 10 whose stable charges all three give."]}, "run_times": {"this_property": ["Our DFT code, r²SCAN single point (4 atoms, 245 k-points): 5 s on 4 vCPUs (AMD EPYC).", "Our DFT code, HSE06 single point (4 atoms, 245 k-points): 9 s on 16 vCPUs (AMD EPYC).", "Our DFT code, r²SCAN single point with band energies (4 atoms, 486 k-points, bands at 4 k-points): 3 s on 4 vCPUs (AMD EPYC).", "Our DFT code, r²SCAN DFPT Γ-point phonons, permittivity and Born charges with their ground state (4 atoms, 486 k-points, further k-points of its own for the field's response): 17 s on 4 vCPUs (AMD EPYC).", "pydefect, finite-size charge corrections, 31 runs: 2 to 3 s each on 4 vCPUs, summing to 76 s.", "Its runs, timed or not, include those on the perfect crystal, and the semilocal search for the defect's structures."]}}